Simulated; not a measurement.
{"formula": "Y6CuSe3S2", "space_group": "C2/m", "property": "electric field gradients and quadrupole couplings", "method": {"name": "r²SCAN", "program": "dft", "known_error": "In our tests on 74 crystals, 83 quadrupole couplings of various elements lay typically 10% from the measured ones, and within 25% four times in five, though small ones can be far off."}, "caution": "Some of these results are doubtful; see the notes after them.", "structure": {"cell": {"a": 6.949, "b": 12.019, "c": 7.014, "beta": 109.26}, "sites": [["Y", "4i", 0.2485, 0, 0.7663], ["Y", "8j", 0.24, 0.1632, 0.2321], ["Cu", "2a", 0, 0, 0], ["Se", "2d", 0, 0.5, 0.5], ["Se", "4h", 0, 0.1712, 0.5], ["S", "4g", 0, 0.3343, 0]], "relaxed_in": "r²SCAN", "starting_structure": "a calculated one from the Alexandria database"}, "values": {"sites": null}, "ground_state": {"method": "r²SCAN", "program": "dft", "energy_above_hull_meV_per_atom": 0, "magnetic_order": "none"}, "notes_on_the_results": {"notes": ["The gradients are for atoms at rest. Vzz is the tensor's principal value of largest size, in 10²¹ V/m², and η its asymmetry. C_Q is the size of eQVzz/h, for ⁶³Cu, which has spin 3/2 and Q = −220 mb (Stone, IAEA, INDC(NDS)-0833, 2021). A site's number counts its element's sites in the structure's order. None is given as a value, since a gradient at Cu didn't settle.", "The gradient at Cu didn't settle, since its Vzz of about +0.44 changes by 0.17 on a coarser mesh of k-points.", "Vzz at other sites: Y1 −4.49, Y2 −4.67, Se1 +4.30, Se2 −2.26 (with η = 0.87, so of unsure sign), S +0.33.", "At another element's site that isn't called unsure, a coarser mesh of k-points may change the gradient by up to a quarter, or by 0.04 × 10²¹ V/m² where it is small."]}, "run_times": {"this_property": ["r²SCAN single point with electric field gradients, 2 runs (12 atoms): 11 s (288 k-points) and 32 s (9×9×9 k-mesh) on 16 vCPUs (AMD EPYC)."]}}